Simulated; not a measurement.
{"formula": "Sr2ZnSn3", "space_group": "Cm", "property": "Bader charges", "method": {"name": "r²SCAN, with Bader's analysis of the density", "program": "our DFT code", "known_error": "In our tests on over 100 crystals, our DFT code's and VASP's mean charges of an element differed by 0.01 e in the median, and by about 0.3 e at most, in perchlorates, where our DFT code's match a calculation with all the electrons."}, "notes": ["Sites are numbered by element in the order of the structure's list, and are given only where an element's atoms differ by 0.05 e or more.", "A Bader charge is not an oxidation state: in a salt it's usually smaller, and in an alloy it also counts how the atoms share the space.", "Our own script averages the atoms' charges, and gives any maximum of the density on a bond between two like atoms of a non-metal or metalloid to those atoms.", "Electrons between the atoms, as in an electride, count as an atom's unless the density has a maximum there.", "The values leave out spin–orbit coupling."], "caution": "The crystal's structure or ground state is in some doubt; see the notes after the results.", "values": {"mean_charges_e": {"Sr": 1.38, "Zn": -0.33, "Sn": -0.81}, "charges_of_unlike_sites_e": {"Sn1": -0.8, "Sn2": -0.9, "Sn3": -0.73}, "mean_basin_volumes_Å3": {"Sr": 21.7, "Zn": 25.1, "Sn": 38.2}}, "structure": {"cell": {"a": 12.696, "b": 4.645, "c": 8.009, "beta": 129.12}, "sites": [["Sr", "2a", 0, 0, 0], ["Sr", "2a", 0.4886, 0, 0.4774], ["Zn", "2a", 0.2223, 0, 0.5418], ["Sn", "2a", 0.2787, 0, 0.9189], ["Sn", "2a", 0.7653, 0, 0.4418], ["Sn", "2a", 0.6946, 0, 0.0211]], "relaxed_in": "r²SCAN", "starting_structure": "a calculated one from the Alexandria database"}, "ground_state": {"method": "r²SCAN", "program": "our DFT code", "energy_above_hull_meV_per_atom": 50, "magnetic_order": "none"}, "notes_on_the_results": {"notes": ["The remaining notes are on the crystal's structure and ground state.", "The crystal's relaxation moved far from the starting structure."]}, "run_times": {"this_property": ["Our DFT code, r²SCAN single point with Bader charges (6 atoms, 480 k-points): 58 s on 4 vCPUs (Intel Xeon)."]}}